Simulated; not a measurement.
{"formula": "Al2O3", "crystal": "Al2O3", "space_group": "R-3c", "property": "how much a point defect lowers the lattice thermal conductivity", "of": {"defect": "Sb on Al's site", "site": "12c (0, 0, 0.1482)", "charge": -2, "unpaired_electrons": 0, "guest's_distance_from_that_site_in_r²SCAN_Å": 0.77, "masses_amu": {"Sb": 121.8, "Al": 27.0}, "1e20_per_cm3_as_percent_of_the_atoms": 0.085}, "series": ["Defects on Al's site in Al2O3, at a charge of −2, as scatterers of heat", "Sb on Al's site in Al2O3, at each charge, as a scatterer of heat", "Sb on Al's site in different crystals, at a charge of −2, as a scatterer of heat"], "method": {"programs": "VASP 6.6.1 for the forces, phono3py 4.13 for three-phonon scattering and the Boltzmann equation, FourPhonon 1.3 for four-phonon scattering, and our own scripts for the sum over the three lowest branches, isotope scattering (by Tamura's formula), relaxations, force constants and T-matrix", "steps": ["The defect's spin and starting structure were taken from a separate search of ours in VASP, among several structures. By that search's energies in r²SCAN, set against HSE06's band edges, this is its stable charge for Fermi levels from 7.19 to 7.92 eV above the valence-band top, in a gap of 8.11 eV.", "It was relaxed in r²SCAN in supercells of 80 and 160 sites, and from r²SCAN's structure in HSE06 and in PBEsol in 80, each at that method's own lattice constants, in a uniform background charge. Its distances and stretching constants are given for the large supercell in r²SCAN, and for the small one in the other two.", "In each of those, force constants were calculated for the guest and its first neighbours, and for any far-moved or spin-bearing atoms and their neighbours, by moves of ±0.02 Å, with symmetry used for equivalent atoms. In r²SCAN's small supercell that was done for the nearest 21 atoms, out to about the second neighbours, and every method takes the outer ones' part from there. HSE06 and PBEsol take the change from the small supercell to the large one from r²SCAN. Further out, to about 8 Å, the change in the force constants comes from the defect's strain and the pure crystal's third-order constants.", "Each phonon's rate of scattering is the T-matrix's, which holds to all orders for one defect in an endless crystal (after Mingo and others, 2010). It's averaged over the defect's orientations, multiplied by the concentration, and added to the phonon's other rates. A rate that is given for a frequency is a weighted mean over the phonons within about 12% of it, each scaled to it as the fourth power (or within about 20% and as the square, for the pure crystal's). So near a sharp resonance it can be far from the rate at that very frequency. Mass and bonds interfere, so their separate parts don't add up to the whole. A resonance here is a frequency at which one scattering channel's phase shift rises through an odd multiple of π/2, where that channel scatters as strongly as it can. It may be sharp or very broad, and is counted only if the shift goes on by at least 0.1π before it falls back. The shifts are found with the crystal's spectrum smoothed over about 0.2% of its highest frequency, so a resonance that needs a sharper feature of that spectrum, such as a flat band's edge, isn't counted. In 200 tests on coarser grids of frequencies and wavevectors, 96% gave the same result within 3%. In the others the lowest resonance moved by up to 60%, or was found on only one grid.", "The pure crystal was relaxed in each method, at 0 K and with no thermal expansion. HSE06's was relaxed in r²SCAN with the hybrid's change in the forces and stress added, as found in a supercell of 80 atoms.", "Its harmonic force constants come from moving each atom by ±0.02 Å, in r²SCAN in a supercell of 160 atoms. HSE06's and PBEsol's are those, plus the method's own difference from r²SCAN in 80 atoms. Each supercell has one k-point, away from Γ, and a cutoff of 420 eV. The dipoles' long-range part has VASP's Born charges in PBEsol, and the electronic permittivity in r²SCAN from our DFT code. It's multiplied by 1.01 in HSE06 and 0.92 in PBEsol, as fitted to their distant force constants.", "Its third- and fourth-order constants were fitted to the forces in small, randomly shaken supercells, in r²SCAN and in PBEsol. HSE06 has no fit of its own. It takes r²SCAN's, with the third order multiplied by 0.99, the ratio of the two methods' cubic forces in one shaken supercell.", "The conductivity is the lattice's alone, with three-phonon, four-phonon and natural isotope scattering, and is a mean over directions unless one is named. Relaxation times were summed over a mesh of 2,535 wavevectors, except in the three lowest branches, which our own script summed over 6,000 distinct ones that crowd towards Γ. There the three- and four-phonon rates are interpolated, with the three-phonon ones near Γ calculated on meshes two and four times as fine. For longer waves than were calculated, both are taken to fall as the square of the frequency. What the full solution of the Boltzmann equation adds to the relaxation times' result was taken from a mesh of 441 wavevectors, and the tunnelling between branches was added."], "known_error": "This method missed our pass mark against measurements at 300 K. For 11 impurities that give few free carriers, r²SCAN's added thermal resistivity is typically off by a factor of 1.6, either way, where the mark was 1.5. The worst three are off by 2.5 to 3, and the conductivity itself typically by 22%. Of 21 pairs of their samples that differ clearly, 15 are in the right order. A twelfth impurity gave no result. No oxide is in that check. It's much worse for dopants that give free carriers. For five in Si, 3C-SiC and GaN, the measured added resistivity is typically four times r²SCAN's, and can be far more, probably because the carriers' own scattering is left out. So these values aren't those of a crystal with that many free carriers. The change in the force constants is cut off beyond the nearest atoms, in every method alike. Against r²SCAN's own forces for a frozen sound wave, on ten dopants, that put the bonds' part of the scattering off by about 10% in the middle of the acoustic band, and by a typical factor of 1.5 (2.7 at worst) at the lowest frequencies tested, either way. Against published calculations of 12 defects, r²SCAN's added resistivity is within 40% for nine. For three shallow dopants it's about two to four times smaller than theirs, which we haven't explained."}, "results": {"r²SCAN": {"mean_conductivity_at_300_K_without_free_carriers_W_per_m_K": {"pure": 38.8, "1e17 per cm³": 38.8, "1e18 per cm³": 38.4, "1e19 per cm³": 35.3, "1e20 per cm³": 23.5, "1e21 per cm³": 10.2}, "defects_per_cm3_that_lower_it_by": {"a tenth": 1.1e+19, "half": 1.8e+20}, "with_1e20_defects_per_cm3": {"fall_at_300_K_percent": 40, "added_thermal_resistivity_at_300_K_m_K_per_kW": 17, "conductivity_at_300_K_with_part_of_the_scattering_W_per_m_K": {"the change of mass alone": 29.7, "the change of the bonds alone": 27.1}, "other_conductivities_W_per_m_K": {"across c, at 300 K": {"pure": 38.9, "with_defects": 23.9}, "along c, at 300 K": {"pure": 38.7, "with_defects": 22.8}, "at 200 K": {"pure": 76.0, "with_defects": 35.7}, "at 400 K": {"pure": 26.5, "with_defects": 18.3}, "at 600 K": {"pure": 16.7, "with_defects": 13.1}, "with boundaries that limit free paths to 20 nm, at 300 K": {"pure": 13.3, "with_defects": 9.34}, "with boundaries that limit free paths to 100 nm, at 300 K": {"pure": 22.5, "with_defects": 13.5}, "with boundaries that limit free paths to 1000 nm, at 300 K": {"pure": 32.2, "with_defects": 18.2}}, "below_which_half_of_the_heat_is_carried_by_relaxation_times_at_300_K": {"frequency_THz": {"pure": 5.1}, "free_path_nm": {"pure": 53}}, "mean_scattering_rates_of_phonons_at_300_K_per_ns": {"2 THz": {"by_the_defects": 4.3, "by_their_mass_alone": 1.2, "by_their_bonds_alone": 2.5, "in_the_pure_crystal": 33}, "3 THz": {"by_the_defects": 45, "by_their_mass_alone": 11, "by_their_bonds_alone": 13, "in_the_pure_crystal": 75}, "4 THz": {"by_the_defects": 540, "by_their_mass_alone": 100, "by_their_bonds_alone": 49, "in_the_pure_crystal": 130}, "6 THz": {"by_the_defects": 310, "by_their_mass_alone": 150, "by_their_bonds_alone": 360, "in_the_pure_crystal": 260}, "8 THz": {"by_the_defects": 250, "by_their_mass_alone": 78, "by_their_bonds_alone": 260, "in_the_pure_crystal": 360}, "12 THz": {"by_the_defects": 290, "by_their_mass_alone": 43, "by_their_bonds_alone": 290, "in_the_pure_crystal": 350}}}, "lowest_resonance": {"frequency_THz": 4.0}, "the_guest's_neighbours": [{"to": "3 O", "distance_Å": 2.09, "stretching_constant_eV_per_Å2": 10.9}, {"to": "3 O", "distance_Å": 2.79, "stretching_constant_eV_per_Å2": 2.4}], "Al's_neighbours_in_the_pure_crystal": [{"to": "3 O", "distance_Å": 1.85, "stretching_constant_eV_per_Å2": 6.7}, {"to": "3 O", "distance_Å": 1.97, "stretching_constant_eV_per_Å2": 1.5}], "principal_stiffnesses_against_moving_that_atom_alone_eV_per_Å2": {"Sb": [16.7, 28.0, 28.0], "Al in the pure crystal": [20.3, 23.0, 23.0]}}, "HSE06": {"mean_conductivity_at_300_K_without_free_carriers_W_per_m_K": {"pure": 36.7, "1e17 per cm³": 36.6, "1e18 per cm³": 36.3, "1e19 per cm³": 33.5, "1e20 per cm³": 22.4, "1e21 per cm³": 9.79}, "defects_per_cm3_that_lower_it_by": {"a tenth": 1.2e+19, "half": 1.9e+20}, "with_1e20_defects_per_cm3": {"fall_at_300_K_percent": 39, "added_thermal_resistivity_at_300_K_m_K_per_kW": 17, "conductivity_at_300_K_with_part_of_the_scattering_W_per_m_K": {"the change of mass alone": 28.3, "the change of the bonds alone": 25.6}, "other_conductivities_W_per_m_K": {"across c, at 300 K": {"pure": 36.7, "with_defects": 22.7}, "along c, at 300 K": {"pure": 36.6, "with_defects": 21.7}, "at 200 K": {"pure": 71.3, "with_defects": 33.8}, "at 400 K": {"pure": 25.2, "with_defects": 17.5}, "at 600 K": {"pure": 15.9, "with_defects": 12.6}, "with boundaries that limit free paths to 20 nm, at 300 K": {"pure": 12.9, "with_defects": 9.11}, "with boundaries that limit free paths to 100 nm, at 300 K": {"pure": 21.5, "with_defects": 13.0}, "with boundaries that limit free paths to 1000 nm, at 300 K": {"pure": 30.5, "with_defects": 17.5}}, "below_which_half_of_the_heat_is_carried_by_relaxation_times_at_300_K": {"frequency_THz": {"pure": 5.1}, "free_path_nm": {"pure": 51}}, "mean_scattering_rates_of_phonons_at_300_K_per_ns": {"2 THz": {"by_the_defects": 5.0, "by_their_mass_alone": 1.3, "by_their_bonds_alone": 2.9, "in_the_pure_crystal": 35}, "3 THz": {"by_the_defects": 55, "by_their_mass_alone": 12, "by_their_bonds_alone": 16, "in_the_pure_crystal": 80}, "4 THz": {"by_the_defects": 560, "by_their_mass_alone": 110, "by_their_bonds_alone": 62, "in_the_pure_crystal": 140}, "6 THz": {"by_the_defects": 330, "by_their_mass_alone": 140, "by_their_bonds_alone": 350, "in_the_pure_crystal": 280}, "8 THz": {"by_the_defects": 250, "by_their_mass_alone": 75, "by_their_bonds_alone": 250, "in_the_pure_crystal": 380}, "12 THz": {"by_the_defects": 290, "by_their_mass_alone": 41, "by_their_bonds_alone": 290, "in_the_pure_crystal": 380}}}, "lowest_resonance": {"frequency_THz": 3.9}, "the_guest's_neighbours": [{"to": "3 O", "distance_Å": 2.08, "stretching_constant_eV_per_Å2": 11.1}, {"to": "3 O", "distance_Å": 2.76, "stretching_constant_eV_per_Å2": 2.4}], "Al's_neighbours_in_the_pure_crystal": [{"to": "3 O", "distance_Å": 1.85, "stretching_constant_eV_per_Å2": 6.4}, {"to": "3 O", "distance_Å": 1.97, "stretching_constant_eV_per_Å2": 1.4}], "principal_stiffnesses_against_moving_that_atom_alone_eV_per_Å2": {"Sb": [16.9, 27.6, 27.6], "Al in the pure crystal": [19.9, 22.7, 22.7]}}, "PBEsol": {"mean_conductivity_at_300_K_without_free_carriers_W_per_m_K": {"pure": 35.9, "1e17 per cm³": 35.9, "1e18 per cm³": 35.5, "1e19 per cm³": 32.9, "1e20 per cm³": 22.2, "1e21 per cm³": 9.79}, "defects_per_cm3_that_lower_it_by": {"a tenth": 1.2e+19, "half": 2e+20}, "with_1e20_defects_per_cm3": {"fall_at_300_K_percent": 38, "added_thermal_resistivity_at_300_K_m_K_per_kW": 17, "conductivity_at_300_K_with_part_of_the_scattering_W_per_m_K": {"the change of mass alone": 27.6, "the change of the bonds alone": 25.7}, "other_conductivities_W_per_m_K": {"across c, at 300 K": {"pure": 36.1, "with_defects": 22.6}, "along c, at 300 K": {"pure": 35.5, "with_defects": 21.4}, "at 200 K": {"pure": 69.5, "with_defects": 33.7}, "at 400 K": {"pure": 24.7, "with_defects": 17.3}, "at 600 K": {"pure": 15.6, "with_defects": 12.4}, "with boundaries that limit free paths to 20 nm, at 300 K": {"pure": 12.7, "with_defects": 9.07}, "with boundaries that limit free paths to 100 nm, at 300 K": {"pure": 21.2, "with_defects": 13.0}, "with boundaries that limit free paths to 1000 nm, at 300 K": {"pure": 29.9, "with_defects": 17.5}}, "below_which_half_of_the_heat_is_carried_by_relaxation_times_at_300_K": {"frequency_THz": {"pure": 5.0}, "free_path_nm": {"pure": 49}}, "mean_scattering_rates_of_phonons_at_300_K_per_ns": {"2 THz": {"by_the_defects": 4.7, "by_their_mass_alone": 1.4, "by_their_bonds_alone": 2.4, "in_the_pure_crystal": 36}, "3 THz": {"by_the_defects": 62, "by_their_mass_alone": 13, "by_their_bonds_alone": 13, "in_the_pure_crystal": 81}, "4 THz": {"by_the_defects": 520, "by_their_mass_alone": 140, "by_their_bonds_alone": 51, "in_the_pure_crystal": 140}, "6 THz": {"by_the_defects": 280, "by_their_mass_alone": 120, "by_their_bonds_alone": 320, "in_the_pure_crystal": 280}, "8 THz": {"by_the_defects": 240, "by_their_mass_alone": 72, "by_their_bonds_alone": 230, "in_the_pure_crystal": 360}, "12 THz": {"by_the_defects": 280, "by_their_mass_alone": 39, "by_their_bonds_alone": 280, "in_the_pure_crystal": 380}}}, "lowest_resonance": {"frequency_THz": 3.8}, "the_guest's_neighbours": [{"to": "3 O", "distance_Å": 2.09, "stretching_constant_eV_per_Å2": 10.8}, {"to": "3 O", "distance_Å": 2.75, "stretching_constant_eV_per_Å2": 2.2}], "Al's_neighbours_in_the_pure_crystal": [{"to": "3 O", "distance_Å": 1.86, "stretching_constant_eV_per_Å2": 6.4}, {"to": "3 O", "distance_Å": 1.97, "stretching_constant_eV_per_Å2": 1.6}], "principal_stiffnesses_against_moving_that_atom_alone_eV_per_Å2": {"Sb": [14.8, 26.1, 26.1], "Al in the pure crystal": [19.0, 21.7, 21.7]}}}, "agreement": "At 300 K, 1e20 of these defects per cm³ lower the mean conductivity by 40% in r²SCAN, 39% in HSE06 and 38% in PBEsol. So the methods agree closely on the added resistivity, whose largest value is 1.03 times the smallest. Beside that of the Al that it replaces, the guest's mean stiffness is 10% higher in r²SCAN, 11% higher in HSE06 and 7% higher in PBEsol. In every method the changes of mass and of the bonds scatter about equally. The lowest resonance is at 4.0 THz in r²SCAN, 3.9 THz in HSE06 and 3.8 THz in PBEsol.", "structure": {"host": {"cell_in_Å": {"r²SCAN": {"a": 4.754, "c": 12.98}, "HSE06": {"a": 4.751, "c": 12.973}, "PBEsol": {"a": 4.773, "c": 13.008}}, "sites_in_r²SCAN": [["Al", "12c", 0.0, 0.0, 0.1482], ["O", "18e", 0.3063, 0.0, 0.25]], "starting_structure": "a measured one from the Crystallography Open Database"}, "the_guest's_place_in_r²SCAN_as_fractions_of_the_cell": [0.0, 0.0, 0.089], "nearby_atoms_in_r²SCAN_in_Å_from_the_guest_with_x_along_a_and_y_in_the_plane_of_a_and_b": [["Sb", 0.0, 0.0, 0.0], ["O", 1.14, 1.75, -0.12], ["O", -2.09, 0.11, -0.12], ["O", 0.95, -1.86, -0.12], ["Al", 0.0, 0.0, -2.76], ["O", 1.61, 0.06, 2.28], ["O", -0.86, 1.36, 2.28], ["O", -0.75, -1.42, 2.28], ["O", -0.99, -1.52, -2.29], ["O", -0.82, 1.62, -2.29], ["O", 1.82, -0.1, -2.29], ["Al", -2.35, 1.35, 1.3], ["Al", 0.01, -2.71, 1.3], ["Al", 2.34, 1.36, 1.3], ["Al", -2.47, -1.44, -0.98], ["Al", -0.01, 2.86, -0.98], ["Al", 2.49, -1.42, -0.98], ["O", -1.64, 2.62, -0.07], ["O", 3.09, 0.11, -0.07], ["O", -1.45, -2.73, -0.07]]}, "notes": {"on all the methods": ["These values are for this defect alone, spread at random, with no clusters or precipitates. The higher concentrations may be far more than the crystal can dissolve.", "A charged defect comes with free carriers or with other defects that balance its charge, and their own scattering is left out, as is any heat that carriers conduct. For a shallow dopant, the free carriers can scatter more than the dopant does.", "The charge's pull on the ions is included only within the supercell. In 16 tests in r²SCAN, carrying it on to 11 Å by Coulomb's law typically raised the added resistivity by about 10% (from −4 to +21%), so it's probably a little low here, unless other charges screen that pull. The rates at the lowest frequencies typically rose by half, and at most nearly threefold, while some others fell. In 56 more tests it moved the lowest resonance by over 10% in about a tenth, and at most by a factor of two.", "In r²SCAN the guest has moved 0.8 Å off the site of the Al that it replaces, so it isn't a plain substitution.", "Spin–orbit coupling is left out.", "In r²SCAN, the added resistivity at 1e20 per cm³ changes by 0.34% without the finest mesh of wavevectors, by relaxation times, and by 70% if the second neighbours' own force constants come from the strain alone. So the change in the bonds reaches far, and some of it probably lies beyond the atoms that were moved.", "One of the pure crystal's shear moduli can be found from its long waves in two ways, which elasticity requires to agree. As speeds of sound, they differ by 7% in r²SCAN, probably from errors in the supercell's most distant force constants. ", "The pure crystal's own force constants and scattering rates were calculated once beforehand, in 304 core-hours, which the runs below leave out.", "VASP prints its BRMIX warning once in a charged cell's first, rough run, since that starts from neutral atoms' density. That one is harmless."]}, "run_times": ["r²SCAN relaxation in VASP, 2 runs (80 to 160 atoms): 405 to 751 s each on 16 vCPUs (AMD EPYC).", "r²SCAN force constants in VASP, 4 runs (80 to 160 atoms): 1,490 to 2,318 s each on 16 vCPUs (AMD EPYC).", "the change in the force constants, and the supercell's stability, 4 runs: 2 s each on 4 vCPUs (AMD EPYC, Intel Xeon).", "the T-matrix, and the Boltzmann equation in phono3py, 3 runs: 181 to 231 s each on 16 vCPUs (AMD EPYC, Intel Xeon).", "the scattering's phase shifts, for any resonances, 3 runs: 70 to 85 s each on 16 vCPUs (Intel Xeon).", "HSE06 relaxation in VASP (80 atoms): 591 s on 16 vCPUs (AMD EPYC).", "HSE06 force constants in VASP, 2 runs (80 atoms): 3,485 to 3,811 s each on 16 vCPUs (Intel Xeon).", "PBEsol relaxation in VASP (80 atoms): 117 s on 16 vCPUs (AMD EPYC).", "PBEsol force constants in VASP (80 atoms): 924 s on 16 vCPUs (AMD EPYC)."]}